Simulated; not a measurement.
{"formula": "CsCr5S8", "space_group": "C2/m", "property": "altermagnetism and spin splitting", "method": {"name": "r²SCAN", "program": "dft", "known_error": "Its classing of a given order agreed with a second analysis for all 137 antiferromagnets in our tests, so it is as sure as the calculated order and structure."}, "notes": ["The remaining notes are on the crystal's structure and ground state.", "r²SCAN can choose the wrong magnetic order, or give one to a crystal that really has none."], "caution": "The crystal's structure or ground state is in some doubt; see the notes after the results.", "structure": {"cell": {"a": 18.07, "b": 3.516, "c": 8.819, "beta": 105.23}, "sites": [["Cs", "2a", 0, 0, 0], ["Cr", "2d", 0, 0.5, 0.5], ["Cr", "4i", 0.1617, 0, 0.4847], ["Cr", "4i", 0.2055, 0, 0.833], ["S", "4i", 0.0762, 0, 0.6494], ["S", "4i", 0.2597, 0, 0.3403], ["S", "4i", 0.3269, 0, 0.0164], ["S", "4i", 0.4106, 0, 0.6599]], "relaxed_in": "r²SCAN", "starting_structure": "a measured one from the Crystallography Open Database"}, "values": {"is_altermagnet": false, "largest_spin_moment_within_a_sphere_μB": 2.75}, "ground_state": {"method": "r²SCAN", "program": "dft", "energy_above_hull_meV_per_atom": 0, "magnetic_order": "antiferromagnetic"}, "notes_on_the_results": {"notes": ["In the calculated order, spins are opposed in all of the Cr2–Cr3 pairs at 2.96 Å and in none of the Cr1–Cr2 pairs at 3.44 Å. An element's sites are numbered as they come in the structure. The real crystal's pattern can be another.", "It isn't an altermagnet, since a translation takes one spin's atoms to the other's, which makes the two spins' bands the same at every k-point. None of the orders that were searched is one.", "The remaining notes are on the crystal's structure and ground state.", "Learned potentials relaxed some other structures of this formula and put them higher, and DFT didn't calculate them, so one may still be lower.", "Without a U, the gap in r²SCAN of a compound with moments on an open d shell can be several times too narrow."]}}